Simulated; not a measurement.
{"title": "HF splitting its H–F bond, from starts over In and O, on bare amorphous InGaZnO₄", "sort": "an etchant's dissociation", "process": "chemical etching, by neutral molecules or atoms in a vacuum, with no ions, light or solvent", "equation": "the surface + HF(g) → F (on 1 In and 1 Zn) + H (on 1 O)", "notation": "A star marks an atom that is bound to the rest of the solid, a dot a dangling bond, and (g) one molecule or atom in the gas.", "surface": "bare amorphous InGaZnO₄.", "molecules": ["HF, hydrogen fluoride"], "series": [{"series": "A molecule parts over two of the surface's atoms (the proton's relay: none; the surface: bare amorphous InGaZnO₄; the atoms to which its halves are drawn: In and O)", "what_changes": "the etchant", "here": "HF"}, {"series": "A molecule parts over two of the surface's atoms (the etchant: HF; the proton's relay: none; the atoms to which its halves are drawn: a cation and O)", "what_changes": "the surface and its site", "here": "bare amorphous InGaZnO₄; In and O"}, {"series": "A molecule parts over two of the surface's atoms (the etchant: HF; the proton's relay: none; the surface: bare amorphous InGaZnO₄; the atoms to which its halves are drawn: In and O; the earlier steps' gas: HF)", "what_changes": "the number of earlier steps on that atom", "here": "0"}], "method": {"slab": "The slab was cut from a glass that the learned potential PET-MAD-S 1.6 quenched from the melt, and that r²SCAN+rVV10 relaxed to zero stress. Its lower part is held, and carries three split water molecules. That potential placed the water, and annealed the slab, and r²SCAN+rVV10 then chose among several forms. For this record DFT relaxed all but the 49 held atoms of the slab's 93 (Ga₁₂In₁₂Zn₁₂H₆O₅₁), in a periodic cell of 10.83 by 10.76 Å at 88° (1.16 nm²) that is 27.5 Å high.", "dft": "Plane-wave PAW DFT, with a cutoff of 570 eV (around which the plane waves fade out), the Γ point alone, Gaussian smearing of 0.01 eV and a dipole correction. Each gas is one molecule in a box, at the same cutoff. Structures were converged on r²SCAN+rVV10's own forces, to 0.03 eV/Å unless a doubt says otherwise, by our optimiser, in which a learned potential only chooses the next point. Each energy is then a single point with a search for lower electronic states, magnetic ones included. The values in HSE06-D3(BJ), rev-vdW-DF2, RPBE and ωB97M-V are such single points on r²SCAN+rVV10's structures, and not those methods' own minima or saddles. RPBE has no dispersion term, so can put a state that dispersion binds, as it does a large adsorbed molecule, far too high.", "search": "Paths were searched with the potential PET-MAD (PET-MAD-S 1.6, learned from r²SCAN without spin), with D3(BJ) added. From 4 choices of reacting atoms it relaxed 112 poses with the bonds half made, tried to climb from 22 of them to saddles, and drove the bonds from 10 other starts, and found 10 paths, repeats included. The choices were of these sorts: over two bonded atoms; over two atoms that aren't bonded. One of the lowest paths was then tried in DFT. A lower path, or another reaction altogether, may exist. Any barrier between the gas and the path's start wasn't searched for in DFT. Beside those counts, a second search from 35 new starts, with another learned potential, offered DFT two further paths.", "zero_point_terms": "They are harmonic, from the vibrations of 8 atoms at and around the reacting bonds, with all the others held."}, "known_errors": ["This sort of step hasn't been checked against measurements. Where 17 saddles from the same search were set against experiments, mostly for small molecules on silicon and metals, r²SCAN+rVV10's energy from the gas was off by 0.38 eV on average (70% of their mean size), and too low in 16.", "In a random 44 steps with a whole barrier, a harder search from another seed moved that by a mean 0.04 eV (3%), and lowered no highest saddle by over 0.05 eV, but in two it found only a barrier 0.3 or 0.5 eV (5 or 48%) higher. Of eight with a partial or stray path, it lowered one by 1.05 eV (75% of those barriers' mean). Of 11 with no barrier, it gave a saddle in one. ", "Energies are electronic ones, extrapolated to no smearing, with no zero-point, thermal or entropy terms and no spin–orbit coupling. They hold for this slab and coverage, and the slab's size wasn't varied for this case."], "doubts": ["This is one patch of 1.2 nm² of one glass, whose sites differ from each other and from other patches'."], "reacting_bonds": {"mechanism_searched": "The molecule's F is drawn towards In, but may end elsewhere. Its H is drawn towards O, but may end elsewhere.", "site_and_mechanism": "over two bonded atoms", "bonds_to_break": ["F94–H95"], "pairs_that_the_search_drew_together": ["In63–F94", "O82–H95"]}, "outcome": "No barrier was found along this path. DFT followed it downhill to the reacted state. It starts 0.22 eV below the reactants apart, with the gas's nearest atom 2.5 Å from one of the surface's. The gas can also stay whole, as the adsorbed complex, and the barrier from that is unknown. The lowest product found is F (on 1 Ga and 1 In and 1 Zn) + H (on 1 O).", "values": [{"quantity": "barrier from the path's start to its end", "definition": "No saddle was found, in r²SCAN+rVV10. The other methods didn't test that.", "eV": {"r²SCAN+rVV10": 0.0}}, {"quantity": "adsorption energy", "definition": "The energy of the adsorbed complex less that of the reactants apart. It's negative where the gas binds, before it reacts. Only places near the reacting sites were searched.", "eV": {"r²SCAN+rVV10": -0.87, "HSE06-D3(BJ)": -0.75, "rev-vdW-DF2": -0.7, "RPBE": -0.36, "ωB97M-V": -0.79}, "agreement": "The slab's 4 methods with dispersion agree on the sign, and span 0.17 eV, or 20% of r²SCAN+rVV10's value. RPBE, without dispersion, has the same sign as r²SCAN+rVV10.", "zero_point_term_to_add_eV": {"r²SCAN+rVV10": 0.06}}, {"quantity": "reaction energy", "definition": "The energy of the path's end less that of the reactants apart. It's negative where the step releases energy. The product is the minimum in which this path ends, and may not be the lowest.", "eV": {"r²SCAN+rVV10": -1.71, "HSE06-D3(BJ)": -1.53, "rev-vdW-DF2": -1.4, "RPBE": -0.97, "ωB97M-V": -1.7}, "agreement": "The slab's 4 methods with dispersion agree on the sign, and span 0.31 eV, or 18% of r²SCAN+rVV10's value. RPBE, without dispersion, has the same sign as r²SCAN+rVV10.", "zero_point_term_to_add_eV": {"r²SCAN+rVV10": 0.11}}, {"quantity": "reaction energy to the lowest product found", "definition": "The energy of the same bond's splitting, to the lowest product found, which another step's search on this surface had reached, and DFT relaxed again here. No path to that product was calculated. This case's series take this value. In it In31 is bonded to O27, O53, O40, F94 and O72; O82 is bonded to H95, Ga84 and In63; F94 is bonded to Zn73, In31 and Ga84; H95 is bonded to O82. r²SCAN+rVV10 chose that product, and in RPBE the record's other one is lower.", "eV": {"r²SCAN+rVV10": -2.01, "HSE06-D3(BJ)": -1.72, "rev-vdW-DF2": -1.58, "RPBE": -0.92, "ωB97M-V": -1.98}, "agreement": "The slab's 4 methods with dispersion agree on the sign, and span 0.43 eV, or 21% of r²SCAN+rVV10's value. RPBE, without dispersion, has the same sign as r²SCAN+rVV10."}], "states": {"about": "All of these are r²SCAN+rVV10's, unless a key names another method. An atom's number is its place in the cell, and a bonded neighbour is any atom within about 1.3 times the sum of the covalent radii, which at a saddle can be a mere contact. Energies count from the surface before the step, with any arriving gas far away. Stiff vibrations are the harmonic ones above 1300 cm⁻¹, of the atoms around the reacting bonds alone. A slab's gap and edges are those of the whole thin slab at its k-points, surface states and underside included, so they aren't the material's own. Where a molecule has no bound empty level, its LUMO is a state of its box. The dipole is the whole cell's, and is positive where its positive end is on top.", "in_order": [{"state": "the surface before the step", "is": "a minimum", "bonded_neighbours_Å": {"In63": "O76 1.98, O82 2.00, O68 2.08, O72 2.29", "O82": "Ga84 1.78, In63 2.00"}, "bader_charges_e": {"In63": 1.84, "O82": -1.18}, "gap_eV": {"r²SCAN+rVV10": 1.96, "HSE06-D3(BJ)": 3.04}, "band_edges_from_the_vacuum_eV": {"r²SCAN+rVV10": {"highest_filled": -7.24, "lowest_empty": -5.28}, "HSE06-D3(BJ)": {"highest_filled": -8.02, "lowest_empty": -4.99}}, "dipole_e_Å": -1.18}, {"state": "the arriving gas", "is": "a molecule of HF", "lengths_Å": {"F94–H95": 0.92}, "stiff_vibrations_per_cm": [4095], "bonded_neighbours_Å": {"F94": "H95 0.92", "H95": "F94 0.92"}, "bader_charges_e": {"F94": -0.72, "H95": 0.72}, "homo_lumo_gap_eV": {"r²SCAN+rVV10": 9.73, "HSE06-D3(BJ)": 10.74}}, {"state": "the adsorbed complex", "is": "a minimum off the path, the lowest that was found with the gas whole, which may lie at another site", "energy_eV": -0.87, "lengths_Å": {"F94–H95": 1.0, "F94–Zn62": 2.14, "H95–O74": 1.53}, "stiff_vibrations_per_cm": [2618], "bonded_neighbours_Å": {"Zn62": "O71 1.90, O80 1.95, O74 1.97, F94 2.14", "O74": "Ga70 1.86, Zn62 1.97, In64 2.19", "F94": "H95 1.00, Zn62 2.14", "H95": "F94 1.00"}, "bader_charges_e": {"Zn62": 1.32, "O74": -1.3, "F94": -0.76, "H95": 0.73, "sum over the atoms from the gas": -0.04}, "gap_eV": {"r²SCAN+rVV10": 2.03, "HSE06-D3(BJ)": 3.13}, "dipole_e_Å": -1.27, "other_bonds_since_the_reactants": "Zn62–F94 formed"}, {"state": "the path's start", "is": "no minimum, but the point from which DFT's free relaxation began, as the potential's search placed it", "energy_eV": -0.22, "lengths_Å": {"F94–H95": 0.92, "In63–F94": 4.16, "O82–H95": 2.54}}, {"state": "the path's end", "is": "a minimum", "energy_eV": -1.71, "lengths_Å": {"F94–H95": 3.05, "In63–F94": 2.08, "O82–H95": 0.97}, "stiff_vibrations_per_cm": [3779], "bonded_neighbours_Å": {"In63": "O76 1.98, O68 2.06, O82 2.14, O72 2.52, F94 2.08", "O82": "H95 0.97, Ga84 1.88, In63 2.14", "F94": "In63 2.08, Zn75 2.17", "H95": "O82 0.97"}, "bader_charges_e": {"In63": 1.95, "O82": -1.23, "F94": -0.77, "H95": 0.61, "sum over the atoms from the gas": -0.16}, "gap_eV": {"r²SCAN+rVV10": 1.79, "HSE06-D3(BJ)": 2.96}, "dipole_e_Å": -0.92, "other_bonds_since_the_reactants": "Ga51–O68 and Zn75–F94 formed"}]}, "structures": {"about": "Positions in Å of the reacting groups and the atoms that hold them, with the vacuum along +z. The minima and saddles are r²SCAN+rVV10's. The slab is periodic in its plane, so two bonded atoms may be printed a cell apart.", "the path's start": "In63 1.94 3.08 16.29; O68 1.36 1.51 15.06; O72 1.20 4.69 14.83; Zn75 1.59 -0.33 15.02; O76 3.90 3.33 16.45; O82 0.50 3.91 17.42; Ga84 -0.08 5.05 16.18; F94 0.98 2.63 20.32; H95 0.61 3.37 19.90", "the path's end": "In63 2.04 2.62 16.21; O68 1.56 1.47 14.57; O72 1.26 4.49 14.71; Zn75 1.70 -0.32 15.19; O76 3.85 3.39 16.42; O82 0.51 3.74 17.23; Ga84 0.01 4.98 15.91; F94 1.64 0.77 17.07; H95 -0.21 3.16 17.49"}, "run_times": ["search for the step's paths with the learned potential PET-MAD and D3(BJ) (95 atoms): 1,998 s on 16 vCPUs (AMD EPYC).", "starts for a second search with the learned potential PET-MAD and D3(BJ) (95 atoms): 222 s on 8 vCPUs (AMD EPYC).", "searches for saddles and their ends with a learned potential, and not DFT (95 atoms): 12 s on one shared H100.", "single points on a second search's paths with the learned potential PET-MAD and D3(BJ) (95 atoms): 64 s on 4 vCPUs (AMD EPYC).", "r²SCAN+rVV10 relaxation, with the learned potential PET-MAD choosing the steps, 5 runs (93 to 95 atoms): 31 to 269 s each on 16 vCPUs (AMD EPYC, Intel Xeon).", "r²SCAN+rVV10 single point, with a search for lower electronic states, 7 runs (93 to 95 atoms): 52 to 95 s each on 16 vCPUs (AMD EPYC, Intel Xeon).", "r²SCAN+rVV10 relaxation of a molecule in the DFT code, with the learned potential PET-MAD choosing the steps (2 atoms): 11 s on 8 vCPUs (AMD EPYC).", "r²SCAN+rVV10 single point of a molecule in the DFT code, with a search for lower electronic states (2 atoms): 17 s on 8 vCPUs (AMD EPYC).", "r²SCAN+rVV10 search for saddles and their ends in the DFT code, with the learned potential PET-MAD choosing the steps (95 atoms): 186 s on 16 vCPUs (AMD EPYC).", "rev-vdW-DF2 single point, with a search for lower electronic states, 2 runs (93 to 95 atoms): 32 to 94 s each on 16 vCPUs (AMD EPYC, Intel Xeon).", "RPBE single point, with a search for lower electronic states, 2 runs (93 to 95 atoms): 44 to 49 s each on 16 vCPUs (Intel Xeon).", "HSE06-D3(BJ) single point, with a search for lower electronic states (95 atoms): 21 s on one H100.", "ωB97M-V single point, with a search for lower electronic states (95 atoms): 26 s on one H100.", "rev-vdW-DF2 single point of a molecule in the DFT code, with a search for lower electronic states (2 atoms): 9 s on 8 vCPUs (AMD EPYC).", "RPBE single point of a molecule in the DFT code, with a search for lower electronic states (2 atoms): 6 s on 8 vCPUs (AMD EPYC).", "HSE06-D3(BJ) single point of a molecule in the DFT code, with a search for lower electronic states (2 atoms): 12 s on 8 vCPUs (AMD EPYC).", "ωB97M-V single point of a molecule in the DFT code, with a search for lower electronic states (2 atoms): 30 s on 8 vCPUs (AMD EPYC).", "HSE06-D3(BJ) single point, with a search for lower electronic states (93 atoms): 13 s on one H200.", "ωB97M-V single point, with a search for lower electronic states (93 atoms): 21 s on one H200.", "rev-vdW-DF2 single points on 2 structures in the DFT code, with a search for lower electronic states (95 atoms): 72 s on 16 vCPUs (AMD EPYC).", "RPBE single points on 2 structures in the DFT code, with a search for lower electronic states (95 atoms): 77 s on 16 vCPUs (Intel Xeon).", "HSE06-D3(BJ) single points on 2 structures in the DFT code, with a search for lower electronic states (95 atoms): 25 s on one H200.", "ωB97M-V single points on 2 structures in the DFT code, with a search for lower electronic states (95 atoms): 43 s on one H200.", "r²SCAN+rVV10 force constants by finite differences in the DFT code, 3 runs (93 to 95 atoms): 340 to 520 s each on 16 vCPUs (AMD EPYC, Intel Xeon).", "r²SCAN+rVV10 force constants by finite differences in the DFT code (2 atoms): 25 s on 8 vCPUs (AMD EPYC)."]}